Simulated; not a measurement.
{"formula": "Ba4Y2Cu5PdO14", "space_group": "Pmmm", "property": "magnetic ground state among collinear orders", "method": {"name": "r²SCAN", "program": "dft", "known_error": "On oxides and halides that come out as metals without a U in our tests, it told rightly whether a magnet has a net moment or is an antiferromagnet in 25 of 44, and gave moments to 32 of 38 that have no magnetic order. Its competing phases and elements may have used any of our builds. Put on one zero, their energies agreed within 0.13 meV per atom in nine of ten, but about one magnetic run in fifty ended in another state."}, "notes": ["The moments are spins alone, and a site's is that within a sphere whose radius is about 0.4 of its atom's shortest bond.", "A label such as Cu2 counts that element's sites, in the structure's order.", "r²SCAN binds monovalent Cu in oxides too weakly against divalent Cu and the metal, by about 0.1 eV for each Cu atom in our test against measurement. So it makes Cu₂O unstable against CuO and Cu, though the real one is stable.", "Without a U, r²SCAN can turn an insulating oxide or halide with moments into a metal.", "r²SCAN can give a metal moments that are too large, or that the real one lacks, and can choose the wrong order."], "caution": "Some of these results are doubtful; see the notes after them.", "values": {"magnetic_order": "ferrimagnetic", "kind_of_order_is_decided_in_this_method": false, "net_moment_μB_per_formula_unit": 0.72, "magnetisation_T": 0.024, "site_moments_μB": {"Cu2": [0.41, -0.41], "Cu3": [0.41, -0.41], "Pd": 0.33, "O2": 0.26, "O8": 0.04}, "spin_polarisation_at_fermi_level_percent": -26, "list_of_orders": [{"order": "spins opposed in all of the Cu2–Cu3 pairs at 3.38 Å, all of the Cu2–Cu2 pairs at 3.80 Å, all of the Cu3–Cu3 pairs at 3.80 Å, all of the Cu2–Cu2 pairs at 3.88 Å and none at 8.24 Å (no moment on Pd)", "energy_meV_per_magnetic_atom": -17.6}, {"order": "spins opposed in none of the Cu2–Cu3 pairs at 3.38 Å, all of the Cu2–Cu2 pairs at 3.80 Å, all of the Cu3–Cu3 pairs at 3.80 Å, all of the Cu2–Cu2 pairs at 3.88 Å and none at 8.24 Å (no moment on Pd)", "energy_meV_per_magnetic_atom": -13.9}, {"order": "spins opposed in none of the Cu2–Cu3 pairs at 3.38 Å, all of the Cu2–Cu2 pairs at 3.80 Å, all of the Cu3–Cu3 pairs at 3.80 Å, all of the Cu2–Cu2 pairs at 3.88 Å and all at 8.24 Å (no moment on Pd)", "energy_meV_per_magnetic_atom": -10.4}, {"order": "another order (0.2 μB on only half of the Cu)", "energy_meV_per_magnetic_atom": 0}]}, "structure": {"cell": {"a": 3.812, "b": 3.882, "c": 23.561}, "sites": [["Ba", "2q", 0, 0, 0.0896], ["Ba", "2q", 0, 0, 0.404], ["Y", "2q", 0, 0, 0.2467], ["Cu", "1f", 0.5, 0.5, 0], ["Cu", "2t", 0.5, 0.5, 0.1749], ["Cu", "2t", 0.5, 0.5, 0.3181], ["Pd", "1h", 0.5, 0.5, 0.5], ["O", "1b", 0.5, 0, 0], ["O", "1d", 0.5, 0, 0.5], ["O", "2r", 0, 0.5, 0.1865], ["O", "2r", 0, 0.5, 0.3067], ["O", "2s", 0.5, 0, 0.1866], ["O", "2s", 0.5, 0, 0.3079], ["O", "2t", 0.5, 0.5, 0.0785], ["O", "2t", 0.5, 0.5, 0.4143]], "relaxed_in": "r²SCAN", "starting_structure": "a calculated one from the Materials Project"}, "ground_state": {"method": "r²SCAN", "program": "dft", "energy_above_hull_meV_per_atom": 17}, "notes_on_the_results": {"notes": ["By their coarse meshes of k-points, the list's energies can be several meV off.", "The polarisation is averaged over about 0.1 eV, and is negative since it favours the minority spin.", "The magnetic order is undecided, since the lowest states are too close to rank with confidence. One of them has a net moment of 1.4 μB per formula unit, and the values are for another. Spins are opposed in all of the Cu2–Cu3 pairs at 3.37 Å and in all of the Cu2–Cu2 pairs at 3.81 Å. The pairs that O bridges at over 140° are Cu–O–Cu at 3.81 Å (164°) and 3.88 Å (164 to 166°), all opposed; Pd–O–Pd at 3.88 Å (180°), all parallel; and Cu–O–Pd at 4.29 Å (180°), half opposed.", "This is the lowest state found from 14 collinear starts. The list's distances and energies, per magnetic atom, are from rougher runs with fewer k-points, on the structure relaxed from parallel spins. The order that ends lowest has all of Cu2–Cu3 at 3.38 Å, all of Cu2–Cu2 at 3.80 Å, all of Cu3–Cu3 at 3.80 Å, none of Pd–Pd at 3.80 Å, all of Cu2–Cu2 at 3.88 Å, half of Cu3–Pd at 4.28 Å and none of Cu2–Cu2 at 8.24 Å opposed. With the two compared states relaxed and with the full k-points, this state lies 22 meV per magnetic atom below the state that parallel spins led to. Some spins of a parallel start turned over by themselves, so there is no relaxed parallel state to compare with. One of the rougher runs did end with its spins parallel (0.2 μB on Cu), at −0.3 on the list's scale. The list leaves out further states, from −2.6 up. The atoms that count as magnetic here are 4/5 of the Cu and all of the Pd."]}}